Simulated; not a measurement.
{"formula": "AgCuCdSiTe4", "space_group": "I-4", "property": "point defect", "of": {"defect": "Pm on Cd's site"}, "method": {"name": "HSE06 supercell at one k-point, with the atoms held where r²SCAN+rVV10 left them after a search in PBEsol, and corrected for its size, with the 4f electrons of Pm held in the core, as many as Pm³⁺ has", "program": "VASP 6.6.1, with our DFT code for the band gap and the permittivities, and pydefect 0.10.1 for the correction", "known_error": "This sort of defect wasn't checked systematically, but donors' levels deeper than 0.1 eV were 0.3 eV from measured ones on average, and anion vacancies' 0.5 eV; any level at which the 4f shell of Pm gains or loses an electron is missing, and so is any charge that needs one."}, "notes": ["Charges from +1 to −1 were calculated, in a supercell of 48 atoms whose images lie 11.5 Å apart. There, at one mean-value k-point, away from Γ, VASP relaxed nine defect structures with PBEsol, and then, with r²SCAN+rVV10, the best at each charge that the defect held. A relaxation stops, often at its first step in the second functional, once it is predicted to gain under 4 meV more in the first or 8 meV in the second, and that gain is counted. One that runs out of steps may have up to 50 meV left. The size correction (after Kumagai and Oba) uses a static permittivity of 11.9 to 12.7 by axis.", "The 4f electrons of Pm are held in the core, so any band edge, level or trapping that they would bring is left out.", "Only the nearest neighbours are listed, so longer bonds may be left out.", "A shallow level's depth isn't the hybrid's own, since the model takes its mass and permittivity from the study in r²SCAN.", "The remaining notes are on the crystal's structure and ground state.", "r²SCAN+rVV10 puts Cu's and Ag's filled d levels too high, so such a compound's gap is typically 0.6 to 1.1 eV too narrow, and can close.", "With spin–orbit coupling a gap in r²SCAN+rVV10 is usually too narrow, so it needn't be nearer the real one than the gap without."], "structure": {"cell": {"a": 6.231, "c": 12.021}, "sites": [["Ag", "2a", 0, 0, 0], ["Cu", "2b", 0, 0, 0.5], ["Cd", "2c", 0, 0.5, 0.25], ["Si", "2d", 0, 0.5, 0.75], ["Te", "8g", 0.2151, 0.2581, 0.6214]], "relaxed_in": "r²SCAN+rVV10", "starting_structure": "a calculated one from the Open Quantum Materials Database"}, "values": {"host_band_gap_eV": 1.16, "stable_charges": [1, 0], "transition_levels": [{"charges": "+1/0", "above_valence_band_eV": 1.15, "below_conduction_band_eV": 0.01, "kind": "shallow donor"}]}, "ground_state": {"method": "r²SCAN+rVV10", "program": "our DFT code", "energy_above_hull_meV_per_atom": 12, "magnetic_order": "none"}, "notes_on_the_results": {"notes": ["VASP then ran HSE06 on three of the defect's structures and on the perfect cell, with the atoms held. Those are the states that were stable in r²SCAN or might become so, and the hybrid hasn't tested any other charge. The valence-band top is the perfect cell's highest level, moved by r²SCAN's step from its k-point to the true top, and the gap of 1.2 eV is HSE06's by our DFT code. These values leave out spin–orbit coupling, which narrows the ground state's gap by 0.18 eV.", "As the Fermi level rises through the gap, the defect's charge goes from +1 to 0. (+1/0) is shallow: no deeper state of its electron was found, and a hydrogen-like model with a calculated band mass of 0.12 free-electron masses binds it by roughly 0.01 eV. No negative state was found to be stable in the gap (though the crossing (+1/−1) lies only 0.10 eV inside the conduction band).", "Counting from the valence-band top, the study from r²SCAN+rVV10's energies, in the same gap, has (+1/0) at 1.11 eV.", "At a charge of +1, it has 4 Te at 3.03 Å, where Cd had 4 Te at 2.85 Å."]}, "run_times": {"this_property": ["Our DFT code, r²SCAN single point, 2 runs (8 atoms): 13 s (36 k-points) and 16 s (200 k-points) on 4 vCPUs.", "Our DFT code, r²SCAN single point with band energies, 3 runs (8 atoms): from 21 s (5×5×5 k-mesh, bands at 3 k-points) to 62 s (5×5×5 k-mesh, bands at 87 k-points) on 4 vCPUs (Intel Xeon), summing to 1.8 min.", "Our DFT code, HSE06 single point with band energies (8 atoms, 75 k-points, bands at 1 k-point): 65 s on 16 vCPUs (AMD EPYC).", "Our DFT code, HSE06 single point (8 atoms, 75 k-points): 52 s on 16 vCPUs (AMD EPYC).", "Our DFT code, r²SCAN DFPT Γ-point phonons, permittivity and Born charges with their ground state (8 atoms, 200 k-points, further k-points of its own for the field's response): 1.9 min on 16 vCPUs (AMD EPYC).", "pydefect, finite-size charge corrections, 11 runs: 2 to 3 s each on 4 vCPUs, summing to 29 s.", "Its runs, timed or not, include those on the perfect crystal, and the semilocal search for the defect's structures."]}}